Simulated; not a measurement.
{"property": "binding of a point defect to a dislocation", "host": "AlP", "host_structure": "zinc-blende", "dislocation": "30° Shockley partial", "burgers_vector": "1/6⟨112⟩, 2.24 Å long", "line": "⟨110⟩", "glide_plane": "{111}", "core": "Al core", "form": "glide set, with its core atoms paired along the line", "defect": "Mn in place of Al", "series": ["Substitutes for Al, and its vacancy, at the 30° Shockley partial (Al core) in AlP, by defect", "Mn in place of Al at the dislocations of AlP, by dislocation"], "definition": "The defect's energy in the perfect crystal less that at its best place found at the core, each over the same cell without it, so that a positive value means attraction. The defect is defined by the atoms added and removed, and may take any shape. The main value has the Fermi level 55% of the way up each method's own gap, which is about as near to the middle as the clean cores stay neutral in HSE06, and on each side the charge that HSE06 makes stable there, among those found. The cores' own bands keep their filling.", "cell": "A periodic cell of 576 atoms, 15.5 Å long along the line, has two straight dislocations of opposite sign, joined by a ribbon of intrinsic stacking fault. Each lies 19 Å from the nearest other, and the cell was strained to cancel its mean stress, except along the line. The two cores are chemically unlike, and can carry opposite charges, which shifts each one's electrostatic potential. One dislocation takes the defect.", "method": "Plane-wave PAW DFT in our DFT code, at 0 K, with no vibrations or spin–orbit coupling. Every run has a cutoff of 330 eV (the middle of its fade, and below the program's default for many elements) and Gaussian smearing of 0.01 eV. r²SCAN relaxed the structures, at its own lattice. The values in HSE06 and a dielectric-dependent r²SCAN hybrid (13.6% exact exchange, which is 1/ε∞ in r²SCAN) are single points on those. Each supercell's energy follows our DFT code's search for lower electronic states, magnetic ones included. The reference is a perfect supercell of 576 atoms with the same length along the line. Forces are under 0.02 eV/Å, at the k-point (¼, ¼, ¼). Charged cells have Kumagai and Oba's correction, with r²SCAN's static permittivity (a mean of 9.5), and the two cells are aligned by the potential at the atoms farthest from the cores. A charge counts only where our own test finds its carriers bound to the defect, and not spread through the cell or along a core. A carrier that only a hybrid's own relaxation would trap is missed.", "search": "At the core the learned potential PET-OMat made 62 relaxations, from unlike sites and from random leaps. At each charge of the main search another learned potential relaxed 42 starts. DFT relaxed 28 structures: the lowest of those and some sites picked for their strain or bonding, and at other charges its own lowest and some with a bond opened, and some for their likeness to the crystal's best. The perfect crystal was searched likewise, with 5 in DFT.", "known_errors": "This kind of calculation missed its small check against measurements. In Si, r²SCAN binds neutral O 44% and neutral B 90% more strongly than measured, and neutral Au 53% more weakly, though measurements average over sites. A weaker check of sites, mostly against images of nitride alloys, passed with 9 of 10: in eight cases in GaN, AlN and diamond (four from one experiment) r²SCAN puts the solute on the observed side of the core, as its size alone would, and in GaN it picks the dislocation that gathers more Al, but not the one that gathers more Mg. Binding energies in other hosts, and the charge levels, are unchecked. In 15 repeats, a cell with 1.8 times the atoms changed r²SCAN's binding by 0.025 eV (3%) on average, and by up to 0.08 eV (20%) for a charged dopant in GaAs. In 5, a longer line changed it by 0.016 eV (1%) on average. In 29 random cases, two searches from different seeds, one twice as wide and neither with exchanges of atoms, gave main values within 0.05 eV in 25. For a vacancy and an interstitial in SiC they differed by 0.6 and 0.7 eV (19 and 66%). In 6 cases the energy at some charge differed by over 0.1 eV, so the other charges and the levels are less sure. On 67 bindings in 14 semiconductors, r²SCAN in VASP differed by 0.024 eV (2%) on average, and at most by 0.18 eV (43%), for Cu in InP. That leaves out five in which VASP ended in another spin state, and those in which it gave no value. In 58 tests of r²SCAN, PBEsol and RPBE on small cells, these settings gave forces within 0.5% of those at 600 eV with the default cores.", "doubts": ["A charged defect's binding here includes the electrostatic potential of a charged line, which depends on the distance to the other core, and in a real crystal on its screening.", "Some of these results are doubtful; see the notes after them."], "charge": {"at_the_core": 1, "in_the_perfect_crystal": -1}, "binding_energy_eV": {"r²SCAN": 0.85, "HSE06": 1.01, "dielectric-dependent r²SCAN hybrid": 0.96}, "agreement": "All find attraction. They span 0.16 eV, or 17% of their mean size.", "by_charge": {"+3": {"r²SCAN at the core": "3 P at 2.35 Å, 5.0 μB, but not stable while the clean core is neutral, so the core itself may hold these carriers", "r²SCAN in the perfect crystal": "not calculated"}, "+2": {"r²SCAN at the core": "3 P at 2.36 Å, 4.0 μB, but not stable while the clean core is neutral, so the core itself may hold these carriers", "r²SCAN in the perfect crystal": "4 P at 2.34 Å, 2.0 μB, and metastable, as freeing carriers to a band gains 0.14 eV"}, "+1": {"r²SCAN at the core": "3 P at 2.36–2.37 Å, 5.0 μB", "r²SCAN in the perfect crystal": "4 P at 2.35–2.36 Å, 3.0 μB", "binding_eV": {"r²SCAN": 2.24, "HSE06": 2.84}}, "0": {"r²SCAN at the core": "3 P + 1 Al at 2.33–2.78 Å, 4.0 μB", "r²SCAN in the perfect crystal": "4 P at 2.39 Å, 4.0 μB", "binding_eV": {"r²SCAN": 1.12, "HSE06": 1.27}}, "−1": {"r²SCAN at the core": "4 P at 2.44–2.49 Å, 5.0 μB", "r²SCAN in the perfect crystal": "4 P at 2.42–2.43 Å, 5.0 μB", "binding_eV": {"r²SCAN": 0.1, "HSE06": 0.13}}, "−2": {"r²SCAN at the core": "changes the other dislocation's bonds, probably by passing carriers to it", "r²SCAN in the perfect crystal": "leaves electrons in a band"}}, "charge_levels": {"about": "Transitions between the charges that count, in eV above the perfect crystal's valence edge, so with no shallow, hydrogen-like ones. HSE06 has only the charges that r²SCAN makes stable, or nearly so, in or near its gap, at the core or in the crystal. The core's are given only within the window in which the clean core stays neutral, as judged by the clean array's bands and by opening a bond to trap two carriers. Here it's narrowed by a deeper trap, which separate runs found by relaxing a guest's charged form without the guest.", "r²SCAN": {"crystal's_gap": 1.92, "in_the_perfect_crystal": {"+1/0": 0.15, "0/−1": 0.59}, "window": [1.04, 1.85], "at_the_core": {"+1/0": 1.26, "0/−1": 1.61}, "binding_eV_with_the_Fermi_level_at_the_window's_ends": [0.89, 0.1]}, "HSE06": {"crystal's_gap": 2.28, "in_the_perfect_crystal": {"+1/0": 0.12, "0/−1": 0.56}, "window": [1.26, 2.28], "at_the_core": {"+1/0": 1.69, "0/−1": 1.7}, "binding_eV_with_the_Fermi_level_at_the_window's_ends": [1.0, 0.13]}}, "by_place": {"about": "r²SCAN's binding at each unlike place that it relaxed, with the charge 0 there and in the perfect crystal. It leaves out 2 where the defect didn't hold that charge or the other dislocation changed, which may be lower.", "columns": ["x from the core's middle (Å)", "y", "the clean site's volume (% over the crystal's)", "nearest atoms", "binding (eV)"], "rows": [[0.1, 0.6, 4.0, "3 P + 1 Al at 2.33–2.78 Å", 1.12], [0.1, 0.6, 3.0, "3 P + 1 Al at 2.33–2.79 Å", 1.1], [1.8, -2.8, 3.7, "4 P at 2.44–2.48 Å", 0.87], [1.8, -2.8, 4.5, "4 P at 2.45–2.47 Å", 0.87], [-1.6, -2.8, 2.1, "4 P at 2.42–2.48 Å", 0.82], [-0.8, 3.4, -4.9, "4 P at 2.37–2.45 Å", 0.65]]}, "structures_in_r²SCAN": {"about": "Of the main states. Atoms are given in Å from the guest, with z along the line, and at the core y normal to {111}. The crystal's nearest neighbours are 2.37 Å apart. A Löwdin charge depends on its basis, and suits only a comparison of the two places.", "clean_core": {"period_ang": 7.75, "in_7.75_ang_of_line": {"rings_of_3_4_5_or_7_atoms": {"5": 3}, "atoms_without_their_four_usual_neighbours": {"Al bonded to 1 Al and 3 P": 2}}, "shortest_and_longest_bonds_ang": {"Al–P": [2.32, 2.46], "Al–Al": [2.59, 2.59]}, "least_and_greatest_bond_angle_deg": [87, 127]}, "at_the_core": {"ang_from_the_core's_middle": 0.6, "side": "the extra half-plane's (compressed)", "clean_site's_Voronoi_volume_percent_over_the_crystal's": 3.0, "clean_site's_neighbours": {"Al": 1, "P": 3}, "electron's_potential_energy_at_the_clean_site_over_the_far_atoms'_eV": 0.91, "nearest_atoms": "3 P at 2.36–2.37 Å", "ang_off_its_site": 1.09, "host_atoms_that_moved_over_0.3_bonds": 0, "Lowdin_charge_e": 1.09, "moment_added_to_the_cell_muB": 5.0, "guest's_Hirshfeld_moment_muB": 4.39, "charge_correction_eV": 0.09, "atoms": ["Mn 0.00 0.00 0.00", "P -2.14 -1.01 0.04", "P -0.08 2.34 -0.37", "P 1.93 -1.01 -0.94", "Al 3.01 -0.18 1.06", "P 1.76 -0.94 2.97", "Al -1.21 3.09 1.56", "Al -3.21 -0.17 -1.91", "Al 2.13 3.05 -0.57", "Al -3.30 -0.19 1.88", "Al -1.87 -3.34 0.30", "Al 1.66 -3.35 -1.22", "Al -1.20 3.06 -2.26", "Al -0.16 0.06 4.06", "P 3.20 2.18 1.33", "Al 3.07 -0.16 -2.80", "P -0.12 2.34 3.47"]}, "in_the_perfect_crystal": {"nearest_atoms": "4 P at 2.42–2.43 Å", "ang_off_its_site": 0.0, "host_atoms_that_moved_over_0.3_bonds": 0, "Lowdin_charge_e": 1.08, "moment_added_to_the_cell_muB": 5.0, "guest's_Hirshfeld_moment_muB": 4.3, "charge_correction_eV": 0.08, "atoms": ["Mn 0.00 0.00 0.00", "P 1.15 -0.81 1.97", "P 1.14 -0.81 -1.98", "P -2.29 -0.81 0.00", "P 0.00 2.43 0.00", "Al 0.02 -0.01 3.86", "Al -3.36 -0.01 -1.91", "Al 0.02 -0.01 -3.87", "Al 3.34 -0.01 -1.95", "Al 1.13 -3.14 1.95", "Al -3.36 -0.01 1.92", "Al -2.25 -3.15 0.00", "Al -1.11 3.17 -1.92", "Al 1.13 -3.14 -1.95", "Al 2.21 3.17 0.00", "Al -1.11 3.17 1.92", "Al 3.35 -0.01 1.95"]}}, "notes_on_the_results": {"doubts": ["In HSE06 the clean cell would itself take up charge at that Fermi level, so the neutral line isn't the true reference there."]}, "run_times": ["r²SCAN relaxation of the host alone in the dipole's cell, with a search for lower electronic states, in our DFT code (576 atoms): 26 s on one H100.", "a search of a defect's sites and shapes, with the learned potential PET-OMat, 2 runs (576 atoms): 166 to 262 s each on 16 vCPUs (AMD EPYC 9755).", "r²SCAN relaxation of the defect in the dipole's cell, with a search for lower electronic states, in our DFT code, 28 runs (576 atoms): 43 to 172 s each on one H100.", "relaxations with a learned potential, and not DFT, 11 runs (576 atoms): 2 to 9 s each on one shared H100.", "r²SCAN relaxation of the host after the guest has left, in the dipole's cell, with a search for lower electronic states, in our DFT code, 3 runs (576 atoms): 36 to 41 s each on one H100.", "HSE06 single point of the defect in the dipole's cell, with a search for lower electronic states, in our DFT code, 5 runs (576 atoms): 86 to 121 s each on one H100.", "HSE06 single point of the host alone in the dipole's cell, with a search for lower electronic states, in our DFT code (576 atoms): 45 s on one H100.", "r²SCAN relaxation of carriers that the clean core traps, in the dipole's cell, with a search for lower electronic states, in our DFT code, 2 runs (576 atoms): 24 to 43 s each on one H100.", "HSE06 single point of carriers that the clean core traps, in the dipole's cell, with a search for lower electronic states, in our DFT code (576 atoms): 45 s on one H100.", "dielectric-dependent r²SCAN hybrid single point of the defect in the dipole's cell, with a search for lower electronic states, in our DFT code (576 atoms): 106 s on one H100.", "dielectric-dependent r²SCAN hybrid single point of the host alone in the dipole's cell, with a search for lower electronic states, in our DFT code (576 atoms): 65 s on one H100.", "r²SCAN relaxation of the host alone in the perfect supercell, with a search for lower electronic states, in our DFT code (576 atoms): 24 s on one H100.", "r²SCAN relaxation of the defect in the perfect supercell, with a search for lower electronic states, in our DFT code, 5 runs (576 atoms): 46 to 59 s each on one H100.", "HSE06 single point of the defect in the perfect supercell, with a search for lower electronic states, in our DFT code, 4 runs (576 atoms): 105 to 134 s each on one H100.", "HSE06 single point of the host alone in the perfect supercell, with a search for lower electronic states, in our DFT code (576 atoms): 44 s on one H100.", "dielectric-dependent r²SCAN hybrid single point of the defect in the perfect supercell, with a search for lower electronic states, in our DFT code (576 atoms): 134 s on one H100.", "dielectric-dependent r²SCAN hybrid single point of the host alone in the perfect supercell, with a search for lower electronic states, in our DFT code (576 atoms): 68 s on one H100."]}